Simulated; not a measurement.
{"formula": "Na2Be2Si3O9", "space_group": "Pnma", "property": "spin–orbit splittings at the band edges", "method": {"name": "r²SCAN with spin–orbit coupling", "program": "dft", "known_error": "In our tests on 11 semiconductors with no atom heavier than tellurium, r²SCAN's split-off energies were typically 5% under the measured ones (in Carrier and Wei, arXiv:cond-mat/0403409), while its gaps are usually too narrow, and its spin splittings have had only one test against measurement (Sakano et al., arXiv:1205.3005)."}, "notes": ["The bands, and so the gap, were made self-consistent with spin–orbit coupling, with no atom moved.", "The crystal has an inversion, which with time reversal keeps every level twofold, so no band's spins are split.", "The remaining notes are on the crystal's structure and ground state.", "The gap in r²SCAN is typically 20 to 30% too narrow, by our tests."], "structure": {"cell": {"a": 11.758, "b": 9.42, "c": 6.812}, "sites": [["Na", "8d", 0.1509, 0.0306, 0.1536], ["Be", "8d", 0.0697, 0.0591, 0.5945], ["Si", "4c", 0.0037, 0.25, 0.9007], ["Si", "4c", 0.2541, 0.25, 0.4741], ["Si", "4c", 0.4375, 0.25, 0.1701], ["O", "4c", 0.0261, 0.25, 0.1416], ["O", "4c", 0.3066, 0.25, 0.2488], ["O", "4c", 0.3639, 0.25, 0.6232], ["O", "8d", 0.0406, 0.6092, 0.545], ["O", "8d", 0.0534, 0.1034, 0.8184], ["O", "8d", 0.1875, 0.1031, 0.498]], "relaxed_in": "r²SCAN", "starting_structure": "a calculated one from the Materials Project"}, "values": {"r²SCAN_gap_without_the_coupling_eV": 5.32, "r²SCAN_gap_with_the_coupling_eV": 5.32, "valence_top_at": "Γ", "conduction_bottom_at": "Γ", "valence_spin_splitting_meV": 0, "valence_spin_splitting_coefficient_α_eV_Å": 0, "conduction_spin_splitting_meV": 0, "conduction_spin_splitting_coefficient_α_eV_Å": 0}, "ground_state": {"method": "r²SCAN", "program": "dft", "energy_above_hull_meV_per_atom": 5, "magnetic_order": "none"}, "notes_on_the_results": {"notes": ["Without the coupling, neither edge is a threefold level that lies clear of the other bands, so no split-off energy is given."]}, "run_times": {"this_property": ["r²SCAN+SOC single point with band energies (64 atoms, 12 k-points, with a search for the band edges over many further k-points): 52 s on 16 vCPUs (AMD EPYC)."]}}